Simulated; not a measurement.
{"formula": "Pb2CeCrO6", "space_group": "P2_1/c", "property": "relaxed structure and formation energy", "method": {"name": "r²SCAN+U (U = 1 eV on Ce and 1 eV on Cr)", "program": "dft", "known_error": "On oxides and halides of Ce and uranium in our tests, it missed measured formation enthalpies by 0.04 eV per atom on average."}, "notes": ["A learned potential took the relaxation's first steps, and DFT finished it. No distortion of lower symmetry was looked for, except any that an order of spins or orbitals brings, so the crystal may be unstable against one.", "The values with spin–orbit coupling rest on a further run, with no atom moved and the spins started along c. All the others leave it out. Without spin–orbit coupling, the formation energy of a compound of Pb or Bi is probably too low.", "The hull is built from a list of measured and predicted phases of these elements, in the same method. Most of those were relaxed by a learned potential and then loosely by DFT, which in a few left the potential's cell as it was.", "The energies of the metals with a U, and of O₂, F₂ and Cl₂, each have a shift that is fitted to measured formation enthalpies.", "A label such as O1 counts that element's sites, in the structure's order.", "The formation energy is relative to fcc Pb, Ce's fitted energy, Cr's fitted energy and O₂'s fitted energy.", "Our list of phases has no other structure of this formula, so none was compared.", "The formation energy isn't corrected for spin–orbit coupling.", "r²SCAN+U can choose the wrong magnetic order, or give one to a crystal that really has none."], "caution": "Some of these results are doubtful; see the notes after them.", "structure": {"cell": {"a": 5.828, "b": 5.695, "c": 9.984, "beta": 122.52}, "sites": [["Pb", "4e", 0.2951, 0.039, 0.7615], ["Ce", "2a", 0, 0, 0], ["Cr", "2d", 0.5, 0, 0.5], ["O", "4e", 0.2264, 0.1915, 0.4901], ["O", "4e", 0.3088, 0.7224, 0.4924], ["O", "4e", 0.3168, 0.0173, 0.2644]], "relaxed_in": "r²SCAN+U (U = 1 eV on Ce and 1 eV on Cr)", "before_relaxation": {"source": "a calculated one from the Alexandria database", "space_group": "P2_1/c", "cell": {"a": 5.842, "b": 5.785, "c": 10.128, "beta": 123.41}, "sites": [["Pb", "4e", 0.2783, 0.0368, 0.7571], ["Ce", "2a", 0, 0, 0], ["Cr", "2d", 0.5, 0, 0.5], ["O", "4e", 0.2109, 0.19, 0.4803], ["O", "4e", 0.2995, 0.7215, 0.4831], ["O", "4e", 0.3218, 0.0173, 0.263]]}}, "values": {"formation_energy_eV_per_atom": -2.152, "energy_above_hull_meV_per_atom": 163, "band_gap_eV": 0.07, "gap_is_direct": false, "least_direct_gap_eV": 0.24, "density_g_per_cm3": 8.35, "volume_Å3_per_atom": 13.97, "magnetic_order": "ferromagnetic", "kind_of_order_is_decided_in_this_method": false, "net_moment_μB_per_formula_unit": 2.0, "band_gap_with_spin_orbit_eV": 0.05, "dimensions_of_bonding": 3, "is_polar": false, "nearest_neighbours_Å": {"Cr–O": 1.89, "Ce–O": 2.23, "Pb–O": 2.43}, "neighbours": {"Pb": "7 O at 2.43 to 3.01 Å [2 more O at 3.17 to 3.23 Å]", "Ce": "6 O (4 at 2.23 and 2 at 2.27 Å) [CeO₆ octahedron, angles 83 to 97°]", "Cr": "6 O (2 at 1.89, 2 at 1.91 and 2 at 2.00 Å) [CrO₆ octahedron, angles 86 to 94°]", "O1": "1 Cr at 1.89 Å, 1 Ce at 2.23 Å and 3 Pb (1 at 2.66, 1 at 2.95 and 1 at 3.01 Å)", "O2": "1 Cr at 1.91 Å, 1 Ce at 2.23 Å and 2 Pb at 2.52 and 2.71 Å", "O3": "1 Cr at 2.00 Å, 1 Ce at 2.27 Å and 2 Pb at 2.43 and 2.53 Å"}, "shortest_distances_of_other_pairs_Å": {"Pb–Cr": 3.31, "Pb–Ce": 3.44, "Pb–Pb": 3.8}, "lowest_mixture_of_other_formulas": [{"formula": "CeO2", "space_group": "Fm-3m", "share_of_atoms": 0.3, "formation_energy_eV_per_atom": -3.768, "structure_is_from": "the Materials Project"}, {"formula": "PbO", "space_group": "P4/nmm", "share_of_atoms": 0.267, "formation_energy_eV_per_atom": -1.322, "structure_is_from": "the Materials Project"}, {"formula": "Pb2CrO5", "space_group": "C2/m", "share_of_atoms": 0.267, "formation_energy_eV_per_atom": -1.634, "structure_is_from": "the Materials Project"}, {"formula": "Cr2O3", "space_group": "R-3c", "share_of_atoms": 0.167, "formation_energy_eV_per_atom": -2.375, "structure_is_from": "the Materials Project"}], "energy_above_that_mixture_meV_per_atom": 163}, "notes_on_the_results": {"notes": ["Another state ties with parallel spins, which are shown by convention.", "Through its 7 O, Pb shares a face with 1 Cr, edges with 2 Pb, 3 Ce and 1 Cr, and corners with 6 Pb, 1 Ce and 2 Cr. Through its 6 O, Ce shares edges with 6 Pb, and corners with 2 Pb and 6 Cr. Through its 6 O, Cr shares faces with 2 Pb, edges with 2 Pb, and corners with 4 Pb and 6 Ce.", "The magnetic order is undecided, since the lowest states are too close to rank with confidence.", "The gap depends on the order: in r²SCAN+U and on the same k-points, another state, with opposed spins and no net moment, has a gap of 0.41 eV.", "Occupations of the f and d shells' natural orbitals, out of 1 for each spin, with U = 1 eV on Ce and 1 eV on Cr: Ce, majority 0.11 × 2, 0.10, 0.06, 0.05, 0.04, 0.01 and minority 0.11, 0.10, 0.09, 0.05, 0.04 × 2, 0.01; Cr, majority 0.97 × 2, 0.44, 0.37, 0.35 and minority 0.34, 0.30, 0.19, 0.14, 0.13.", "The electrons with a U may settle in several states, and this is the lowest that a search found in this cell.", "The band gap is indirect, from a point near k = (0.5, 0.29, 0) to Γ. Both edges of the gap belong to the majority spin. The least direct gap within one spin lies at a point near k = (0.18, 0, −0.11). Here k is in the reciprocal axes of the conventional cell.", "Spin–orbit coupling changes the gap by at most a third, and on average narrows the direct gaps by under a third of the least one, so the bands are taken not to be inverted by it.", "In our tests on oxides of tetravalent or pentavalent Cr, so narrow a gap in r²SCAN with a U was typically a quarter of HSE06's. So it may be several times too narrow, though the only one that we could set against measurement was too wide."]}, "run_times": {"relaxation_and_ground_state": ["The learned potential PET-OMat, first guess at the structure, which DFT may not use (20 atoms): 8 s on 4 vCPUs (AMD EPYC).", "r²SCAN+U single point, 11 runs (20 atoms): from 29 s (24 k-points, spin-polarised, light settings) to 95 s (36 k-points, spin-polarised) on 4 vCPUs (Intel Xeon), summing to 11 min.", "r²SCAN+U single point, 20 runs (spin-polarised): from 28 s (20 atoms, 96 k-points, light settings) to 4.6 min (40 atoms, 168 k-points) on 16 vCPUs (Intel Xeon), summing to 31 min.", "r²SCAN+U search for the lowest filling of the orbitals, 2 runs (20 atoms, 8 k-points, spin-polarised, light settings): 26 s to 3.2 min each on 4 vCPUs (Intel Xeon).", "r²SCAN+U relaxation (20 atoms, 150 k-points, spin-polarised, 13 steps): 7.6 min on 16 vCPUs (Intel Xeon).", "r²SCAN+U single point with band energies, 4 runs (20 atoms, spin-polarised): from 55 s (96 k-points, bands at 19 k-points) to 2.9 min (336 k-points, bands at 38 k-points) on 16 vCPUs (Intel Xeon), summing to 9.0 min.", "r²SCAN+U+SOC single point with band energies, 2 runs (20 atoms, 96 k-points): 6.1 min (bands at 19 k-points) and 13 min (with a search for the band edges over many further k-points) on 16 vCPUs.", "Together these used 19 vCPU-hours."]}}